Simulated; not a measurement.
{"formula": "KSr2RuO5", "space_group": "Immm", "property": "orbital make-up of the electronic states", "method": {"name": "r²SCAN, with Löwdin's projections of the states", "program": "our DFT code", "known_error": "In our tests on 61 crystals, our DFT code and VASP agreed within 0.05 eV on a centre and 1 point on a share nine times in ten, but another choice of orbitals often changes a share by 10 to 60% of itself, and typically moves a centre by 0.1 eV, or by 0.3 for an early metal's d and 0.7 for a metal's p."}, "notes": ["Our DFT code projects the states on free atoms' orbitals, made orthogonal by Löwdin's method, and our own script averages over energy, so counts and shares are approximate.", "A shell's centre is the mean energy of the middle 80% of its filled states, over all its element's atoms, and its marks are the means around their 10% and 90% points. Its count includes its share of the bonds, so a formally empty shell has one too.", "What a shell has below the lowest energy that is counted, as in the 2s bands of N, O and F, is left out, so its count can be short.", "Energies are from the valence-band top, and states are counted down to −12 eV, or −17 for K 3p. A shell may have gaps between its marks, so its centre is a mean and needn't be a level. Weight in a distant band can pull a mark far out, and the centre too.", "The shares of the highest filled and the lowest empty state are means over any states that are degenerate with them. Those within 0.3 eV can differ, since a flatter band nearby can outweigh that state.", "The rest of the states lies in shells that aren't named, such as most elements' outer s, or in no orbital, as between the atoms. Most metals' empty p shells aren't projected on, so their neighbours' counts and shares take in part of that weight.", "The empty d shell of Sr is projected on for the shares, and not for the counts.", "The d shell of Sr is wide enough to take in part of the neighbours' states, so its weight in the filled states can be too high.", "The remaining notes are on the crystal's structure and ground state.", "r²SCAN can choose the wrong magnetic order, or give one to a crystal that really has none."], "caution": "The crystal's structure or ground state is in some doubt; see the notes after the results.", "structure": {"cell": {"a": 3.882, "b": 6.127, "c": 11.411}, "sites": [["K", "2a", 0, 0, 0], ["Sr", "4j", 0.5, 0, 0.2796], ["Ru", "2c", 0.5, 0.5, 0], ["O", "2d", 0.5, 0, 0.5], ["O", "8l", 0, 0.2182, 0.3728]], "relaxed_in": "r²SCAN", "starting_structure": "a calculated one from the Alexandria database"}, "values": {"filled_shells": {"K 3p": {"electrons_per_atom": 6.0, "centre_eV": -12.55, "lower_mark_eV": -12.7, "upper_mark_eV": -12.4}, "Ru 4d": {"electrons_per_atom": 5.6, "centre_eV": -3.99, "lower_mark_eV": -5.9, "upper_mark_eV": -0.2}, "O 2p": {"electrons_per_atom": 5.1, "centre_eV": -2.21, "lower_mark_eV": -4.8, "upper_mark_eV": -0.6}}, "shares_within_0.3_eV_of_the_valence_band_top_percent": {"O 2p": 57, "Ru 4d": 35, "Sr 4d": 4, "the rest": 3}, "shares_within_0.3_eV_of_the_conduction_band_bottom_percent": {"Ru 4d": 60, "O 2p": 32, "Sr 4d": 5, "the rest": 4}, "shares_of_the_highest_filled_state_percent": {"O 2p": 64, "Ru 4d": 32, "Sr 4d": 2, "the rest": 2}, "shares_of_the_lowest_empty_state_percent": {"Ru 4d": 58, "O 2p": 33, "Sr 4d": 5, "the rest": 4}}, "ground_state": {"method": "r²SCAN", "program": "our DFT code", "energy_above_hull_meV_per_atom": 0, "magnetic_order": "antiferromagnetic"}, "notes_on_the_results": {"notes": ["The highest energy at which K 3p holds most of the states is −12.36 eV, and the next band begins 4.85 eV above that.", "The remaining notes are on the crystal's structure and ground state.", "Without a U, the gap in r²SCAN of a compound with moments on an open d shell can be several times too narrow.", "The ground state leaves out spin–orbit coupling, which is strong on Ru, and can change or remove the moments, and with them the order and any gap."]}, "run_times": {"this_property": ["Our DFT code, r²SCAN single point with density of states, 2 runs (18 atoms, 100 k-points, 900-point k-mesh for the density of states, spin-polarised): 29 to 37 s each on 16 vCPUs (AMD EPYC).", "Of these, the runs added for the analysis of the shells (methods run: r²SCAN) used 7.7 vCPU-minutes.", "Of these, the runs added for the analysis of the band edges (methods run: r²SCAN) used 9.9 vCPU-minutes.", "A calculation may also rest on runs that weren't added for it."]}}